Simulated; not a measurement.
{"formula": "Sr3SbBO3", "space_group": "P6_3/mmc", "property": "Seebeck coefficient against doping and temperature", "of": {"carriers": "holes"}, "method": {"name": "Boltzmann equation at a constant relaxation time, on r²SCAN's bands with spin–orbit coupling", "program": "The DFT code and BoltzTraP2 26.3.1", "known_error": "In our only tests with gaps over 1 eV in r²SCAN, on three oxides and TiCoSb, whose gaps reach 2.2 eV, it fell short of all 14 measured coefficients, typically by a third. Our checks add no k-points between the lines that a note describes, so a value can occasionally be off by several times what they show, above all where many bands cross near an edge, as in a supercell."}, "notes": ["Each mass is that of one parabolic band with as many holes and the same conductivity or Seebeck coefficient.", "The values without an axis are for grains of all orientations side by side.", "While one sign of carrier conducts, the coefficient depends on how the relaxation time changes with energy, and not on its length. The second set of values has scattering in proportion to the density of states, which in doped crystals missed measurements by more, nearly always falling short, and sometimes had the wrong sign.", "Doping only moves the Fermi level in the static crystal's bands, which is crude at 10²¹ per cm³. Phonon drag and polarons are left out, and whether the crystal can be so doped or so heated isn't calculated.", "The remaining notes are on the crystal's structure and ground state.", "The gap in r²SCAN is typically 20 to 30% too narrow, by our tests.", "With spin–orbit coupling a gap in r²SCAN is usually too narrow, so it needn't be nearer the real one than the gap without."], "caution": "Some of these results are doubtful; see the notes after them.", "values": {"net_doping_per_cm3": [1e+18, 1e+19, 1e+20, 1e+21], "seebeck_coefficient_microvolt_per_K": {"300 K": [585, 391, 224, 122], "600 K": [749, 551, 358, 184], "900 K": [808, 610, 412, 222]}, "seebeck_coefficient_with_scattering_by_density_of_states_microvolt_per_K": {"300 K": [469, 273, 96, 26], "600 K": [617, 419, 228, 93], "900 K": [711, 513, 318, 157]}, "seebeck_coefficient_by_axis_microvolt_per_K": {"a": {"300 K": [567, 372, 202, 100], "600 K": [726, 528, 335, 169], "900 K": [793, 594, 398, 212]}, "c": {"300 K": [688, 494, 323, 164], "600 K": [803, 605, 407, 209], "900 K": [835, 636, 438, 238]}}, "conductivity_over_relaxation_time_1e18_per_ohm_m_s": {"300 K": [0.016, 0.15, 1.3, 9.5], "600 K": [0.0097, 0.097, 0.94, 8.2], "900 K": [0.0079, 0.079, 0.78, 7.3]}, "conductivity_over_relaxation_time_by_axis_1e18_per_ohm_m_s": {"a": {"300 K": [0.02, 0.19, 1.6, 9.4], "600 K": [0.01, 0.1, 0.97, 7.7], "900 K": [0.0076, 0.076, 0.74, 6.7]}, "c": {"300 K": [0.007, 0.071, 0.73, 9.7], "600 K": [0.0087, 0.087, 0.88, 9.2], "900 K": [0.0085, 0.085, 0.85, 8.5]}}, "fermi_level_below_the_valence_band_top_eV": {"300 K": [-0.1, -0.04, 0.02, 0.11], "600 K": [-0.3, -0.18, -0.06, 0.08], "900 K": [-0.52, -0.34, -0.16, 0.03]}, "conductivity_mass_in_electron_masses": {"300 K": [1.8, 1.8, 2.1, 3.0], "600 K": [2.9, 2.9, 3.0, 3.4], "900 K": [3.6, 3.6, 3.6, 3.9]}, "seebeck_mass_in_electron_masses": {"300 K": [2.0, 2.1, 2.5, 4.6], "600 K": [3.6, 3.6, 3.7, 4.2], "900 K": [3.8, 3.8, 3.8, 3.9]}, "highest_power_factor_over_relaxation_time_1e10_W_per_m_K2_s": {"300 K": 14, "600 K": 28, "900 K": 36}, "doping_at_that_power_factor_per_cm3": {"300 K": 1e+21, "600 K": 1e+21, "900 K": 1e+21}, "seebeck_coefficient_at_that_power_factor_microvolt_per_K": {"300 K": 122, "600 K": 184, "900 K": 222}, "gap_of_these_bands_eV": 2.44}, "structure": {"cell": {"a": 5.344, "c": 13.673}, "sites": [["Sr", "2b", 0, 0, 0.25], ["Sr", "4f", "1/3", "2/3", 0.6112], ["Sb", "2a", 0, 0, 0], ["B", "2c", "1/3", "2/3", 0.25], ["O", "6h", 0.4829, 0.9658, 0.25]], "relaxed_in": "r²SCAN", "starting_structure": "a calculated one, made by putting other elements into a structure from the Materials Project or the Crystallography Open Database and relaxing it with the learned potential PET-OMat"}, "ground_state": {"method": "r²SCAN", "program": "dft", "energy_above_hull_meV_per_atom": 0, "magnetic_order": "none"}, "notes_on_the_results": {"notes": ["The bands have a gap of 2.44 eV, against a gap of 2.59 eV without spin–orbit coupling.", "The sums count the calculated bands' states within 1.2 eV of the band edges, with BoltzTraP2's limit on the Fermi function's argument (fd._FD_XMAX) set to 60. For the second set, our script finds the mean squared velocity at each energy in bins of 0.005 meV, on up to eight randomly shifted k-meshes.", "BoltzTraP2 interpolated the bands from 140 k-points that symmetry leaves distinct, and misses further points near the edges by about 3 meV. The crystal's lattice planes lie up to 13.7 Å apart, so each k-point near a band edge was put on a line of 12 across the zone, at right angles to those planes. As a check, the sums were repeated with lines of half as many, and with a Fourier series that is smoother from one line to the next, each time with other random shifts. That changes the given tables of Seebeck coefficients and conductivities by 3% or less, with a coefficient's size taken as at least 86 μV/K and at most 500.", "The highest power factor is sought among the dopings of 10¹⁷ to 10²¹ per cm³ that give the coefficient the carriers' own sign, and leave the Fermi level within 0.5 eV of the gap. At 300, 600 and 900 K it is still rising at one of those limits."]}, "run_times": {"this_property": ["r²SCAN+SOC single point with band energies, 2 runs (16 atoms, 50 k-points): 16 s (bands at 16 k-points) and 42 s (bands at 73 k-points) on 16 vCPUs (AMD EPYC).", "r²SCAN+SOC single point with band energies (16 atoms, 50 k-points, bands at 89 k-points): 85 s on 16 vCPUs (Intel Xeon).", "BoltzTraP2, band interpolation and Boltzmann transport, 3 runs (16 atoms, 12 bands): from 13 s (80 irreducible k-points) to 15 s (140 irreducible k-points) on 4 vCPUs (AMD EPYC), summing to 42 s.", "Together these used 41 vCPU-minutes."]}}